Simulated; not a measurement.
{"formula": "SrMoSiO5", "space_group": "C2/c", "property": "effective masses", "method": {"name": "r²SCAN+U without spin–orbit coupling or phonons, as the bare bands' conductivity masses, averaged over each edge's carriers at 300 K", "program": "The DFT code and BoltzTraP2 26.3.1", "known_error": "We have no test on magnets, whose masses depend strongly on the functional and the U."}, "notes": ["A carrier's mass is the harmonic mean over directions.", "The distance to the next band is the least at one k-point, among the states within 0.1 eV of the edge.", "The moments are held in their order, which a real crystal may have lost at 300 K. Another order, even of nearly the same energy, can halve or double a heavy mass.", "Values are capped at 50 mₑ. A heavier mass is only rough, and the interpolation's noise can make it far too light.", "These masses can depend strongly on the U, and with the same U two codes differed by a quarter in one of our tests. Real carriers in such a crystal may hop as small polarons, which are left out.", "The remaining notes are on the crystal's structure and ground state.", "The gap in r²SCAN+U may be too narrow, but a U on Mo or W can also open a gap in a crystal that is really a metal.", "r²SCAN+U can choose the wrong magnetic order, or give one to a crystal that really has none."], "caution": "Some of these results are doubtful; see the notes after them.", "structure": {"cell": {"a": 6.795, "b": 9.088, "c": 7.295, "beta": 114.25}, "sites": [["Sr", "4e", 0, 0.3338, 0.25], ["Mo", "4a", 0, 0, 0], ["Si", "4e", 0, 0.6852, 0.25], ["O", "4e", 0, 0.0629, 0.25], ["O", "8f", 0.0975, 0.2145, 0.6197], ["O", "8f", 0.1838, 0.4258, 0.9045]], "relaxed_in": "r²SCAN+U (U = 2.7 eV on Mo)", "starting_structure": "a calculated one from the Alexandria database"}, "values": {"electron_mass_mₑ": 2.5, "electron_masses_by_direction_mₑ": {"along c": 0.9, "normal to the bc plane": 14, "along b": "over 50"}, "electron_density_of_states_mass_mₑ": 8.9, "effective_density_of_conduction_states_at_300_K_per_cm3": 6.6e+20, "distance_to_the_next_conduction_band_of_its_spin_eV": 0.0, "hole_mass_mₑ": 0.76, "hole_masses_by_direction_mₑ": {"along c": 0.26, "normal to the bc plane": 47, "along b": "over 50"}, "hole_density_of_states_mass_mₑ": 6.6, "effective_density_of_valence_states_at_300_K_per_cm3": 4.3e+20, "distance_to_the_next_valence_band_of_its_spin_eV": 0.0}, "ground_state": {"method": "r²SCAN+U", "program": "dft", "energy_above_hull_meV_per_atom": 2, "magnetic_order": "antiferromagnetic"}, "notes_on_the_results": {"notes": ["Electrons: 0.90 mₑ along c, 14.0 normal to the bc plane and 110 along b, with a harmonic mean of 2.52. Their density-of-states mass, with all bands and valleys, is 8.86 mₑ. At the edge's own wavevector, the next band of its spin lies 0.98 eV higher. Among the states within 0.1 eV of the edge, that vertical distance falls to zero.", "Holes: 0.26 mₑ along c, 47.2 normal to the bc plane and 64 along b, with a harmonic mean of 0.76. Their density-of-states mass, with all bands and valleys, is 6.63 mₑ. At the edge's own wavevector, the next band of its spin lies 0.04 eV lower. Among the states within 0.1 eV of the edge, that vertical distance falls to zero.", "The magnetic cell is twice as large as the crystal's primitive cell. That folds the bands, so the next band can be the same one, brought from another wavevector.", "A check of the slopes at some points suggests that the interpolation makes the holes about 8% too heavy."]}, "run_times": {"this_property": ["r²SCAN+U single point with band energies, 7 runs (32 atoms, 96 k-points, spin-polarised): from 26 s (bands at 1 k-point) to 1.9 min (bands at 320 k-points) on 16 vCPUs (AMD EPYC), summing to 9.1 min.", "BoltzTraP2, band interpolation and Boltzmann transport (32 atoms, 8 bands, 797 irreducible k-points): 33 s on 4 vCPUs (AMD EPYC).", "Together these used 2.5 vCPU-hours."]}}